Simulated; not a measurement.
{"formula": "CeAm2TaO6", "space_group": "P2_1/c", "property": "altermagnetism and spin splitting", "method": {"name": "r²SCAN+U (U = 1 eV on Ce)", "program": "dft", "known_error": "Its classing of a given order agreed with a second analysis for all 137 antiferromagnets in our tests, and r²SCAN overstated the largest splitting by 40% in the one metal that we set against photoemission (Yang et al., arXiv:2405.12575)."}, "notes": ["These values belong to the calculated collinear order, which may well not be the real one, and another order would have others.", "The remaining notes are on the crystal's structure and ground state.", "One compound that might be among its lowest competing phases, Ce₅Am₁₁O₂₄ (structure by analogy, space group P1, with 40 atoms in its primitive cell), went uncalculated, so the energy above the hull may be too low.", "Nearly all the compounds of Am from which the hull is built are copies of like elements' compounds, so a missing competing phase is likelier than usual.", "A partly filled 5f shell has several states in r²SCAN, and a calculation can end in one that is up to 0.1 eV per atom above the lowest, with another gap and another ranking of the magnetic orders. In our tests against measurement, r²SCAN bound trivalent americium too weakly, by about 0.8 eV for each Am atom, and tetravalent by 0.4. So it can make americium divalent where it really isn't.", "The moments on americium are the spins alone, without the orbital moment. In trivalent americium, the usual kind, the orbital moment cancels the spin, so americium may really have no moment.", "r²SCAN puts the filled 5f levels of americium too high and the empty ones too low, so the real gap may be much wider than r²SCAN's, as it was by 1.5 to 2 eV in our tests of three dioxides.", "The ground state's two gaps alone don't show whether spin–orbit coupling has inverted the bands.", "With spin–orbit coupling a gap in r²SCAN+U is usually too narrow, unless the bands are inverted, so it needn't be nearer the real one than the gap without.", "r²SCAN+U can choose the wrong magnetic order, or give one to a crystal that really has none."], "caution": "The crystal's structure or ground state is in some doubt; see the notes after the results.", "values": {"is_altermagnet": true, "largest_spin_moment_within_a_sphere_μB": 6.06, "wave_type": "d", "mean_splitting_in_the_top_1_eV_of_filled_states_eV": 0.003, "mean_splitting_in_the_bottom_1_eV_of_empty_states_eV": 0.017, "largest_splitting_in_those_filled_states_eV": 0.019, "is_clearly_below_other_sorts_of_order": false, "best_other_order_less_best_altermagnet_meV_per_magnetic_atom": 0.1}, "structure": {"cell": {"a": 5.844, "b": 6.027, "c": 10.157, "beta": 124.52}, "sites": [["Ce", "2a", 0, 0, 0], ["Am", "4e", 0.2694, 0.0521, 0.7499], ["Ta", "2d", 0.5, 0, 0.5], ["O", "4e", 0.1617, 0.0399, 0.2757], ["O", "4e", 0.2845, 0.6855, 0.0573], ["O", "4e", 0.3891, 0.227, 0.0659]], "relaxed_in": "r²SCAN+U (U = 1 eV on Ce)", "starting_structure": "a guess, made by putting other elements into another crystal's structure, with its cell estimated from like compounds, by learned potentials and a fit to DFT's volumes"}, "ground_state": {"method": "r²SCAN+U", "program": "dft", "energy_above_hull_meV_per_atom": 22, "magnetic_order": "antiferromagnetic", "kind_of_order_is_decided_in_this_method": false}, "notes_on_the_results": {"notes": ["In the calculated order, Am spins are opposed in all of the Am–Am pairs at 4.04 Å and in all at 4.24 Å. In the calculated order, Ce spins are parallel out to 5.84 Å, and opposed in all of the Ce–Ce pairs at 5.91 Å and in all at 5.95 Å. The real crystal's pattern can be another.", "It is an altermagnet, of d-wave type. No translation or inversion takes one spin's atoms to the other's, but a twofold screw rotation does. So the two spins' bands are split, with a sign that changes across two surfaces through Γ. Of the orders that were searched, the best that isn't an altermagnet lies within 1 meV per Ce or Am atom of it, which is too close to rank. An order that alternates from cell to cell is no altermagnet. For each of the 7 distinct ways to double the cell, the one that is most like this order was also run, with no atom moved from this order's own relaxed structure. The lowest of those, which alternates across the (001) planes, lies 4 meV per Ce or Am atom higher. The energy that is given for the best other order counts the lowest of the doubled cells too.", "The splittings leave out spin–orbit coupling, and are between each band and the same band of the other spin at its k-point. A mean splitting is over a mesh of 251 k-points that is skewed to keep off the planes where symmetry allows no splitting. The largest splitting found in the top 1 eV of the filled states is 0.019 eV, between −0.17 and −0.15 eV from the valence top, at a point near k = (0.11, 0.14, 0). Bands are paired in order of energy, which understates a splitting where they cross. Here k is in the reciprocal axes of the conventional cell.", "The remaining notes are on the crystal's structure and ground state.", "The magnetic order is undecided, since the lowest states are too close to rank with confidence."]}, "run_times": {"this_property": ["r²SCAN+U single point with band energies (20 atoms, 144 k-points, bands at 125 k-points, spin-polarised): 2.4 min on 16 vCPUs (AMD EPYC).", "r²SCAN+U single point, 8 runs (spin-polarised): from 2.0 min (20 atoms, 64 k-points) to 5.9 min (40 atoms, 32 k-points) on 16 vCPUs, summing to 27 min.", "Together these used 7.8 vCPU-hours."]}}